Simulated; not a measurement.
{"formula": "CaMg2As2", "space_group": "P-3m1", "property": "point defect", "of": {"defect": "La on Ca's site"}, "method": {"name": "HSE06 supercell at one k-point, with the atoms held where r²SCAN left them after a search in PBEsol, and corrected for its size", "program": "VASP 6.6.1, with our DFT code for the band gap and the permittivities, and pydefect 0.10.1 for the correction"}, "notes": ["Charges from +1 to −1 were calculated, in a supercell of 50 atoms whose images lie 10.4 Å apart. There, at one mean-value k-point, away from Γ, VASP relaxed eight defect structures with PBEsol, and then, with r²SCAN, the best at each charge that the defect held. A relaxation stops, often at its first step in the second functional, once it is predicted to gain under 4 meV more in the first or 8 meV in the second, and that gain is counted. One that runs out of steps may have up to 50 meV left. The size correction (after Kumagai and Oba) uses a static permittivity of 13.2 to 15.6 by axis.", "Only the nearest neighbours are listed, so longer bonds may be left out.", "The remaining notes are on the crystal's structure and ground state.", "The gap in r²SCAN is typically 20 to 30% too narrow, by our tests."], "caution": "Some of these results are doubtful; see the notes after them.", "structure": {"cell": {"a": 4.347, "c": 7.117}, "sites": [["Ca", "1a", 0, 0, 0], ["Mg", "2d", "1/3", "2/3", 0.3662], ["As", "2d", "1/3", "2/3", 0.7492]], "relaxed_in": "r²SCAN", "starting_structure": "a measured one from the Crystallography Open Database"}, "values": {"host_band_gap_eV": 1.91, "stable_charges": [1, 0], "transition_levels": [{"charges": "+1/0", "above_valence_band_eV": null, "below_conduction_band_eV": null}]}, "ground_state": {"method": "r²SCAN", "program": "our DFT code", "energy_above_hull_meV_per_atom": 0, "magnetic_order": "none"}, "notes_on_the_results": {"notes": ["VASP then ran HSE06 on two of the defect's structures and on the perfect cell, with the atoms held. Those are the states that were stable in r²SCAN or might become so, with any other spin that lay lowest in PBEsol but that neither of the two could hold, and the hybrid hasn't tested any other charge. The valence-band top is the perfect cell's highest level, moved by r²SCAN's step from its k-point to the true top, and the gap of 1.9 eV is HSE06's by our DFT code.", "A carrier is widely spread in the hybrid. In so small a cell its exchange with itself and the size correction then make its level too deep, so that isn't settled.", "As the Fermi level rises through the gap, the defect's charge goes from +1 to 0. (+1/0) isn't settled, and came out 1.59 eV above the valence-band top and 0.32 eV below the conduction-band bottom. No negative state was found to be stable in the gap.", "Counting from the valence-band top, the study from r²SCAN's energies, in the same gap, has (+1/0) shallow, about 0.028 eV from the conduction-band bottom by a hydrogen-like model.", "At a charge of +1, it has 6 As at 3.08 Å and 6 Mg at 3.65 Å, where Ca had 6 As at 3.08 Å and 6 Mg at 3.62 Å. At a charge of 0, with one unpaired electron and 33% of the atoms' spin on one La, it has 6 As at 3.09 Å and 6 Mg at 3.65 Å, where Ca had 6 As at 3.08 Å and 6 Mg at 3.62 Å.", "At a charge of 0 a carrier has a wide orbital, which in so small a cell gains up to 0.11 eV too much by exchange with itself, so it may be bound that much less.", "Where La has a partly filled d or f shell, its levels are less sure, since its structures and spins come from semilocal functionals, and a hybrid too can misplace such a shell. At a charge of −1 the extra electrons spread widely from each of the search's usual starting structures that settled in PBEsol, whose conduction band lies too low. So three distorted starting structures were relaxed again at a k-point where that band lies 0.43 eV higher. None gave a settled structure with those electrons localised in the gap. A DX centre isn't ruled out."], "on_the_method": {"known_error": "Twenty donors' levels were 0.13 eV from measured ones on average, but the eight deeper than 0.1 eV were 0.3 off and the worst 1.2."}}, "run_times": {"this_property": ["Our DFT code, r²SCAN single point (5 atoms, 108 k-points): 4 s on 4 vCPUs (AMD EPYC).", "Our DFT code, HSE06 single point with band energies (5 atoms, 108 k-points, bands at 2 k-points): 23 s on 16 vCPUs (AMD EPYC).", "Our DFT code, r²SCAN single point with band energies (5 atoms, 196 k-points, bands at 4 k-points): 5 s on 4 vCPUs (AMD EPYC).", "Our DFT code, r²SCAN DFPT Γ-point phonons, permittivity and Born charges with their ground state (5 atoms, 144 k-points, 405-point k-mesh for the density and further k-points of its own for the field's response): 19 s on 16 vCPUs (AMD EPYC).", "pydefect, finite-size charge corrections, 8 runs: 2 s each on 4 vCPUs, summing to 16 s.", "Its runs, timed or not, include those on the perfect crystal, and the semilocal search for the defect's structures."]}}